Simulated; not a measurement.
{"formula": "Ba2MgAu3Bi4", "space_group": "P-4m2", "property": "plasma frequency and Fermi velocity", "method": {"name": "r²SCAN+rVV10", "program": "The DFT code and BoltzTraP2 26.3.1", "known_error": "In our tests on 28 metals, its plasma frequencies missed the measured ones by 13% in the median and were mostly too high, most of all in the magnets Fe and FeSn, at 1.7 and 2.6 times the measured."}, "notes": ["BoltzTraP2 interpolated the bands from 192 irreducible k-points. The sums over the Fermi surface are at 300 K, without spin–orbit coupling. The plasma frequency is Drude's, unscreened. All electrons are taken to have one mean free path λ, which isn't calculated. Correlations that make electrons heavier are left out."], "values": {"plasma_frequency_eV": 3.58, "rms_fermi_velocity_1e5_m_per_s": 9.61, "resistivity_times_mean_free_path_1e-16_ohm_m2": 40.6, "lowest_plasma_frequency_eV": 0.72, "highest_plasma_frequency_eV": 4.36, "resistivity_times_mean_free_path_along_best_axis_1e-16_ohm_m2": 27.9, "resistivity_times_mean_free_path_along_worst_axis_1e-16_ohm_m2": 474}, "structure": {"cell": {"a": 4.902, "c": 12.063}, "sites": [["Ba", "2g", 0, 0.5, 0.2538], ["Mg", "1a", 0, 0, 0], ["Au", "1b", 0.5, 0.5, 0], ["Au", "2g", 0, 0.5, 0.6341], ["Bi", "1c", 0.5, 0.5, 0.5], ["Bi", "1d", 0, 0, 0.5], ["Bi", "2g", 0, 0.5, 0.8648]], "relaxed_in": "r²SCAN+rVV10", "starting_structure": "a calculated one from the Alexandria database"}, "ground_state": {"method": "r²SCAN+rVV10", "program": "dft", "energy_above_hull_meV_per_atom": 69, "magnetic_order": "none"}, "notes_on_the_results": {"notes": ["The plasma frequency is 4.36 eV in the ab plane and 0.72 along c, with a root mean square of 3.58. On their own k-mesh, these sums have 0.15 states per eV and atom at the Fermi level.", "The resistivity times λ is 27.9 × 10⁻¹⁶ Ω m² in the ab plane and 474 along c, with a harmonic mean of 40.6.", "The remaining notes are on the crystal's structure and ground state.", "Spin–orbit coupling takes the ground state's density of states at the Fermi level from 0.15 to 0.19 per eV per atom."]}, "run_times": {"this_property": ["r²SCAN+rVV10 single point with band energies, 5 runs (10 atoms, 144 k-points): from 11 s (bands at 40 k-points) to 51 s (bands at 320 k-points) on 16 vCPUs (AMD EPYC), summing to 2.6 min.", "BoltzTraP2, band interpolation and Boltzmann transport, 3 runs (10 atoms, 6 bands): from 5 s (40 irreducible k-points) to 6 s (192 irreducible k-points) on 4 vCPUs (AMD EPYC), summing to 17 s.", "Together these used 42 vCPU-minutes."]}}